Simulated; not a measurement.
{"material": "amorphous SiO₂/largely crystalline HfO₂ with an oxide layer of 75% Dy and 25% Cs", "family": "dipole layers between amorphous silica and largely crystalline hafnia", "design": {"dopant": "Dy", "codopant": "Cs", "share": 25}, "added_cations_1e14_per_cm2": {"Cs": 1.81, "Dy": 5.44}, "method": "Learned potentials made this structure. NEP89 quenched the two films, and PET-MAD relaxed them, and then, with every mass set to 25 u, melted the middle of the stack at 5000 K, held it at 3200 K for 4.5 ps, cooled it to 1400 K in 9 ps and then to 100 K, and relaxed it. r²SCAN in our DFT code at 500 eV (PAW, Γ point, dipole correction) then relaxed it for up to 12 steps, towards 0.12 eV/Å. Atoms tagged 0 stayed where the potentials put them, and those tagged 2 moved as one body. The undoped stacks' and crystalline oxides' values were calculated beforehand in our DFT code, with the same PAW files. A threshold shift is the vacuum step of a blank, which is the same stack with a layer of HfO₂, less this stack's. The learned potential is poor for open 4f shells, so it melted Y in place of Dy, and only the DFT relaxation tells the two apart. There Dy is trivalent, with its 4f electrons held in the core, so their levels are left out of the gap.", "check_against_measurements": "This method missed its check: for six elements, differences between mean shifts were 0.32 V off, where 0.25 was allowed and predicting no change gives 0.44. That supports a large change's direction, and not its size. The other quantities are unchecked. No measured shift was compared for Cs. Measured with Dy alone, in other stacks: about −0.25 V from a 1 nm cap, of which an unknown share reached the interface (Van Elshocht et al., Journal of Vacuum Science and Technology B 27, 209, 2009).", "limits": "There is no silicon channel, gate metal or fixed charge, and the layer was put at the interface by hand. The potentials have no explicit long-range electrostatics. PET-MAD's energies favour large dipoles more than r²SCAN's do, so it probably exaggerates differences between layers. The slab's free faces can set its gap. The melt's height is fixed by an assumed volume for each oxide, which the added thickness mostly repeats.", "note": "This is one small glass. Its step scatters from glass to glass by 0.6 to 1.2 V, depending on the layer, so only the mean of many is a prediction. A state's shares are as our DFT code divides it among the atoms, and another division would give other shares.", "caution": "Some of these results are doubtful; see the notes after them.", "zero_of_the_shifts": "The blank only adds HfO₂ to HfO₂, which should shift nothing, yet its vacuum step lies 0.26 ± 0.05 V from that of the stack with no layer, for an unknown cause. So the zero of these shifts is unsure by about that much, and those from the blank were mostly more negative than the measured ones.", "threshold_shift_of_all_cells_V": {"mean": -0.76, "standard_error": 0.079, "cells": 125, "mean_from_the_stack_with_no_layer": -0.489}, "left_out_of_the_mean_because": "the gap was under 0.2 eV", "r2SCAN": {"vacuum_step_hafnia_less_silica_eV": 0.878, "slab_gap_eV": 0.042, "highest_filled_state_shares": {"O": 0.95, "Si": 0.0, "Hf": 0.02, "Cs": 0.0, "Dy": 0.03}, "lowest_empty_state_shares": {"O": 0.41, "Si": 0.58, "Hf": 0.0, "Cs": 0.0, "Dy": 0.0}, "threshold_shift_V": -2.049, "largest_force_left_eV_per_angstrom": 0.11, "dopants": {"Cs": {"effective_coordination_number": 6.95, "oxygen_bond_angstrom": 3.228, "share_of_its_oxygens_on_Si": 0.59, "share_of_its_oxygens_on_Hf": 0.47}, "Dy": {"effective_coordination_number": 4.95, "oxygen_bond_angstrom": 2.232, "share_of_its_oxygens_on_Si": 0.13, "share_of_its_oxygens_on_Hf": 0.83}}, "Si_O_Si_bridges": 46, "oxygens_on_one_Si": 4, "O_O_bonds": 0}, "structure_from_the_learned_potentials": {"cell_angstrom": [10.5, 10.5, 29.0], "elements": "O O O O O Si Si O O O O O O O Si O O Si O O O Si Si Si Si O O Si O O O Si O Si O O O O O O O Si O O O Si O Si O O Si Si O O Si O Si O O Si Si O O O Si O Si O O Si O Si Hf Hf Hf Hf Hf O O O O Hf O O Hf O Hf Hf Hf O O O O Hf O Hf O O O O O O O O O O O O O O O Hf Hf O Hf O Hf O O O Hf O Hf O O O O Hf O Hf O Hf Hf Hf O O O O O O O O O Hf Cs Dy Dy O O O O Dy O O O Dy O Dy Dy O Cs O", "tags": "111011110011111000011110100010110000011011011000010000010010110001100001212121212122212122111222111222212211211212212212111122111111212212212211111111111111111111", "positions_angstrom": [[1.388, 8.327, 18.11], [2.364, 7.796, 10.492], [2.193, 4.498, 9.864], [6.349, 4.383, 5.582], [6.569, 6.904, 9.491], [1.781, 7.879, 12.073], [1.77, 3.77, 11.303], [2.501, 4.114, 12.665], [3.03, 7.819, 5.934], [0.044, 4.913, 8.312], [9.929, 0.32, 9.77], [8.303, 4.096, 12.636], [0.154, 7.764, 11.899], [6.237, 5.409, 11.682], [5.982, 1.779, 11.231], [4.617, 9.996, 6.103], [5.6, 1.878, 5.588], [1.66, 4.864, 8.369], [2.139, 3.711, 7.336], [2.215, 6.684, 13.05], [7.987, 7.437, 11.608], [7.382, 6.151, 10.801], [2.468, 8.897, 9.302], [7.954, 4.515, 5.846], [8.91, 0.698, 11.019], [3.749, 8.804, 8.283], [10.024, 2.492, 7.268], [2.183, 3.877, 5.716], [5.858, 2.789, 9.973], [4.959, 3.397, 7.662], [4.55, 0.967, 11.327], [9.201, 3.681, 11.199], [3.728, 3.622, 5.286], [8.817, 10.15, 5.982], [9.662, 0.844, 5.251], [1.021, 2.878, 5.12], [1.15, 9.013, 8.281], [6.349, 4.689, 14.255], [8.53, 5.142, 10.408], [2.187, 6.271, 7.774], [0.215, 4.164, 11.519], [6.677, 4.235, 12.77], [5.723, 0.973, 8.061], [9.441, 8.363, 9.645], [2.503, 10.256, 10.163], [6.803, 7.678, 8.133], [1.872, 5.429, 5.307], [10.202, 9.527, 8.765], [5.679, 7.827, 6.964], [7.228, 0.776, 10.904], [5.149, 3.364, 6.034], [10.038, 2.383, 5.64], [9.385, 9.998, 7.484], [8.171, 4.303, 7.462], [5.798, 0.552, 6.479], [3.513, 1.857, 9.109], [9.48, 3.697, 8.21], [8.848, 3.365, 5.1], [1.996, 2.129, 11.163], [4.233, 8.568, 6.769], [9.312, 8.335, 11.289], [9.16, 3.009, 9.628], [7.244, 10.468, 6.099], [8.555, 5.945, 5.33], [9.135, 7.288, 6.049], [6.093, 2.723, 12.527], [5.008, 2.256, 8.726], [8.223, 7.359, 7.408], [0.26, 7.228, 6.227], [1.817, 6.752, 6.262], [8.934, 8.699, 5.248], [3.111, 1.184, 10.518], [1.056, 1.403, 23.464], [2.563, 6.723, 18.643], [3.65, 3.153, 22.379], [0.003, 8.392, 19.745], [8.898, 6.653, 22.356], [4.302, 3.099, 20.077], [2.534, 4.902, 22.083], [6.488, 8.871, 17.954], [7.779, 4.904, 22.071], [0.095, 4.933, 19.693], [5.021, 3.157, 23.852], [7.463, 10.147, 23.889], [6.315, 1.401, 23.475], [1.618, 1.327, 18.024], [3.651, 6.655, 22.376], [5.152, 5.006, 19.749], [8.896, 10.153, 22.355], [2.207, 3.15, 23.9], [1.379, 3.374, 15.506], [2.95, 9.706, 16.249], [4.72, 7.8, 15.296], [6.316, 4.903, 23.472], [10.265, 3.152, 23.831], [1.06, 4.9, 23.466], [1.156, 10.13, 19.898], [3.848, 6.705, 20.292], [9.159, 3.146, 20.188], [5.06, 1.409, 21.893], [5.061, 8.403, 21.892], [7.464, 6.653, 23.887], [2.206, 6.653, 23.892], [3.821, 10.181, 20.181], [7.78, 8.402, 22.068], [10.308, 1.406, 21.874], [6.444, 10.15, 20.146], [1.194, 6.695, 20.126], [10.308, 8.407, 21.876], [1.412, 5.201, 18.103], [9.299, 4.837, 18.026], [6.317, 8.4, 23.471], [4.996, 9.324, 16.544], [7.464, 3.154, 23.889], [1.059, 8.404, 23.463], [9.198, 6.635, 20.192], [3.649, 10.156, 22.375], [5.02, 10.156, 23.847], [9.31, 1.275, 18.253], [2.205, 10.154, 23.896], [2.543, 10.09, 18.311], [9.095, 8.586, 18.271], [5.136, 1.239, 19.722], [6.332, 6.758, 19.801], [10.266, 6.654, 23.83], [5.02, 6.654, 23.852], [1.194, 3.22, 19.751], [5.293, 8.442, 19.787], [5.915, 0.082, 15.385], [1.568, 4.931, 14.322], [2.747, 5.947, 15.596], [8.232, 3.121, 18.31], [8.897, 3.154, 22.356], [0.246, 1.469, 19.706], [2.532, 1.405, 22.081], [10.308, 4.901, 21.878], [9.156, 10.131, 20.304], [2.535, 8.407, 22.082], [5.058, 4.908, 21.893], [7.865, 2.991, 16.301], [10.264, 10.159, 23.829], [7.779, 1.402, 22.077], [4.418, 0.655, 17.874], [7.954, 10.232, 18.735], [0.492, 0.93, 14.371], [7.898, 6.673, 18.309], [5.874, 1.994, 16.308], [9.319, 2.025, 11.81], [4.126, 5.409, 18.075], [9.022, 9.814, 11.92], [2.227, 9.162, 12.949], [8.462, 4.858, 15.291], [4.354, 3.417, 16.26], [6.718, 4.297, 18.836], [7.116, 6.093, 16.403], [2.405, 3.371, 17.372], [10.296, 5.675, 14.593], [4.991, 5.54, 15.929], [2.579, 8.012, 14.89], [6.743, 1.567, 18.439], [5.645, 8.982, 12.75], [3.97, 8.338, 18.251]]}, "structure_after_r2SCAN": {"cell_angstrom": [10.5, 10.5, 29.0], "elements": "O O O O O Si Si O O O O O O O Si O O Si O O O Si Si Si Si O O Si O O O Si O Si O O O O O O O Si O O O Si O Si O O Si Si O O Si O Si O O Si Si O O O Si O Si O O Si O Si Hf Hf Hf Hf Hf O O O O Hf O O Hf O Hf Hf Hf O O O O Hf O Hf O O O O O O O O O O O O O O O Hf Hf O Hf O Hf O O O Hf O Hf O O O O Hf O Hf O Hf Hf Hf O O O O O O O O O Hf Cs Dy Dy O O O O Dy O O O Dy O Dy Dy O Cs O", "tags": "111011110011111000011110100010110000011011011000010000010010110001100001212121212122212122111222111222212211211212212212111122111111212212212211111111111111111111", "positions_angstrom": [[1.792, 8.603, 17.64], [2.444, 7.867, 10.487], [2.251, 4.521, 9.831], [6.349, 4.383, 5.582], [6.614, 6.995, 9.528], [1.868, 7.976, 12.073], [1.852, 3.829, 11.291], [2.63, 4.273, 12.584], [3.03, 7.819, 5.934], [0.044, 4.913, 8.312], [9.951, 0.319, 9.76], [8.413, 4.154, 12.546], [0.259, 7.694, 11.863], [6.308, 5.382, 11.591], [6.055, 1.761, 11.236], [4.617, 9.996, 6.103], [5.6, 1.878, 5.588], [1.66, 4.864, 8.369], [2.139, 3.711, 7.336], [2.542, 6.877, 13.016], [8.096, 7.385, 11.632], [7.48, 6.147, 10.772], [2.472, 8.948, 9.298], [7.954, 4.515, 5.846], [8.964, 0.669, 11.048], [3.749, 8.804, 8.283], [10.024, 2.492, 7.268], [2.183, 3.877, 5.716], [5.947, 2.763, 9.963], [4.959, 3.397, 7.662], [4.599, 0.993, 11.324], [9.285, 3.663, 11.155], [3.728, 3.622, 5.286], [8.817, 10.15, 5.982], [9.662, 0.844, 5.251], [1.021, 2.878, 5.12], [1.15, 9.013, 8.281], [6.53, 4.753, 14.167], [8.603, 5.154, 10.299], [2.187, 6.271, 7.774], [0.285, 4.168, 11.443], [6.788, 4.248, 12.703], [5.723, 0.973, 8.061], [9.465, 8.355, 9.646], [2.516, 10.33, 10.106], [6.803, 7.678, 8.133], [1.872, 5.429, 5.307], [10.202, 9.527, 8.765], [5.679, 7.827, 6.964], [7.279, 0.732, 10.914], [5.149, 3.364, 6.034], [10.038, 2.383, 5.64], [9.385, 9.998, 7.484], [8.171, 4.303, 7.462], [5.798, 0.552, 6.479], [3.548, 1.917, 9.138], [9.48, 3.697, 8.21], [8.848, 3.365, 5.1], [2.068, 2.188, 11.208], [4.233, 8.568, 6.769], [9.409, 8.301, 11.303], [9.166, 2.982, 9.607], [7.244, 10.468, 6.099], [8.555, 5.945, 5.33], [9.135, 7.288, 6.049], [6.21, 2.736, 12.503], [5.042, 2.27, 8.744], [8.223, 7.359, 7.408], [0.26, 7.228, 6.227], [1.817, 6.752, 6.262], [8.934, 8.699, 5.248], [3.147, 1.228, 10.543], [1.485, 1.689, 23.089], [2.951, 6.982, 18.24], [4.079, 3.439, 22.004], [0.411, 8.671, 19.361], [9.328, 6.939, 21.981], [4.707, 3.377, 19.684], [2.963, 5.188, 21.709], [6.885, 9.164, 17.566], [8.208, 5.19, 21.696], [0.469, 5.217, 19.334], [5.45, 3.443, 23.478], [7.892, 10.433, 23.514], [6.744, 1.688, 23.1], [2.019, 1.582, 17.727], [4.08, 6.941, 22.002], [5.583, 5.294, 19.414], [9.326, 10.439, 21.98], [2.636, 3.437, 23.526], [1.741, 3.606, 15.457], [3.36, 10.105, 15.926], [4.937, 8.082, 14.994], [6.745, 5.189, 23.098], [10.694, 3.439, 23.456], [1.489, 5.186, 23.091], [1.579, 10.365, 19.542], [4.262, 7.001, 19.907], [9.562, 3.434, 19.8], [5.489, 1.695, 21.519], [5.49, 8.689, 21.518], [7.893, 6.939, 23.512], [2.635, 6.939, 23.518], [4.251, 10.462, 19.802], [8.209, 8.688, 21.694], [10.736, 1.692, 21.5], [6.867, 10.423, 19.775], [1.604, 7.01, 19.733], [10.737, 8.693, 21.501], [1.792, 5.429, 17.814], [9.655, 5.138, 17.616], [6.746, 8.686, 23.096], [5.383, 9.631, 16.167], [7.893, 3.44, 23.514], [1.488, 8.69, 23.089], [9.61, 6.917, 19.799], [4.078, 10.442, 22.001], [5.449, 10.442, 23.473], [9.724, 1.549, 17.863], [2.634, 10.44, 23.522], [2.976, 10.367, 17.988], [9.508, 8.885, 17.873], [5.569, 1.521, 19.366], [6.749, 7.047, 19.417], [10.695, 6.94, 23.456], [5.449, 6.941, 23.478], [1.591, 3.476, 19.438], [5.695, 8.72, 19.416], [6.275, 0.383, 14.995], [1.912, 5.169, 14.305], [3.012, 6.299, 15.593], [8.634, 3.402, 17.949], [9.326, 3.44, 21.981], [0.642, 1.717, 19.355], [2.961, 1.691, 21.706], [10.737, 5.187, 21.503], [9.579, 10.431, 19.914], [2.964, 8.693, 21.708], [5.487, 5.194, 21.518], [8.274, 3.209, 15.947], [10.693, 10.445, 23.455], [8.208, 1.688, 21.703], [4.846, 0.957, 17.52], [8.353, 10.519, 18.362], [0.499, 1.182, 14.767], [8.297, 6.988, 17.932], [6.229, 2.297, 15.953], [9.361, 2.025, 11.789], [4.498, 5.626, 17.783], [9.114, 9.78, 11.918], [2.152, 9.333, 12.889], [8.747, 5.105, 15.025], [4.68, 3.702, 15.972], [7.101, 4.576, 18.428], [7.427, 6.428, 16.034], [2.886, 3.604, 17.286], [10.632, 5.873, 14.401], [5.286, 5.85, 15.708], [2.723, 8.335, 14.872], [7.158, 1.861, 18.081], [5.543, 8.834, 12.36], [4.373, 8.606, 17.867]]}, "notes_on_the_results": {"known_limit": "Where our DFT code holds a lanthanide's 4f shell in the core, it uses pslibrary's PAW files with an added f projector. That projector was set by agreement with VASP, so a repeat in VASP isn't wholly independent. "}, "run_times": ["melt and quench of 2 cells with the learned potential PET-MAD, 64 runs (162 atoms): 1,912 to 5,877 s each on 4 vCPUs (AMD EPYC, Intel Xeon).", "r²SCAN relaxation in our DFT code, 126 runs (162 atoms): 134 to 1,678 s each on 16 vCPUs (AMD EPYC, Intel Xeon).", "HSE06 single point in our DFT code, 4 runs (162 atoms): 499 to 772 s each on 16 vCPUs (AMD EPYC)."]}